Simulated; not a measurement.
{"formula": "ZnGa2Te2S2", "space_group": "C2", "property": "band gap under pressure", "method": {"name": "r²SCAN+rVV10, from cells of slightly less and more volume with the shape and atoms relaxed, at 0 K", "program": "dft", "known_error": "In our tests of r²SCAN on nine mostly stiff crystals without moments, the gap's dE/d ln V was on average 1.0 eV from the measured one and its dE/dP 7 meV per GPa, though a soft crystal's error per GPa can be many times that."}, "notes": ["The slopes leave out spin–orbit coupling, which can change them.", "The remaining notes are on the crystal's structure and ground state.", "The gap in r²SCAN+rVV10 is typically 20 to 30% too narrow, by our tests."], "caution": "Some of these results are doubtful; see the notes after them.", "structure": {"cell": {"a": 7.888, "b": 10.886, "c": 5.679, "beta": 133.11}, "sites": [["Zn", "2a", 0, 0, 0], ["Ga", "2a", 0, 0.4956, 0], ["Ga", "2b", 0, 0.723, 0.5], ["Te", "4c", 0.2265, 0.3522, 0.5007], ["S", "4c", 0.2343, 0.6162, 0.9812]], "relaxed_in": "r²SCAN+rVV10", "starting_structure": "a calculated one from the Open Quantum Materials Database"}, "values": {"gap_slope_with_pressure_meV_per_GPa": 4.3, "gap_slope_with_log_volume_eV": -0.19, "least_direct_gap_slope_with_log_volume_eV": -1.35, "hydrostatic_bulk_modulus_GPa": 44.3}, "ground_state": {"method": "r²SCAN+rVV10", "program": "dft", "energy_above_hull_meV_per_atom": 50, "band_gap_eV": 1.29, "band_gap_with_spin_orbit_eV": 1.21, "magnetic_order": "none"}, "notes_on_the_results": {"notes": ["With 2% less and more volume (steps of 0.02 in ln V), and the shape and atoms relaxed, the pressure changes by +0.93 and −0.85 GPa, which is a bulk modulus of 44.3 GPa. Each 1% of volume changes a by 0.23%, b by 0.38% and c by 0.29%, and the angles too.", "The r²SCAN+rVV10 gap changes by +3 meV when squeezed and by −5 meV when stretched, so dE/d ln V is −0.19 eV and dE/dP is 4.3 meV per GPa.", "The least direct gap changes by +27 meV when squeezed and by −27 meV when stretched, so its dE/d ln V is −1.35 eV and its dE/dP is 30.6 meV per GPa.", "A slope of under 1 eV in the volume is within the method's error, so even its sign is unsure."]}, "run_times": {"this_property": ["r²SCAN+rVV10 relaxation in a fixed cell, 9 runs (7 atoms, 224 k-points): from 8 s (1 step) to 21 s (5 steps) on 16 vCPUs (AMD EPYC), summing to 2.3 min.", "r²SCAN+rVV10 single point with band energies, 3 runs (7 atoms, 60 k-points): from 17 s to 18 s (both of those: bands at 74 k-points) on 4 vCPUs (AMD EPYC), summing to 52 s.", "Together these used 40 vCPU-minutes."]}}